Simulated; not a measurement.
{"property": "how strain changes a hop's barrier", "host": "orthorhombic Si2N2O", "formula": "Si2N2O", "defect": "an interstitial Pt", "symbol": "Pt_i", "method": "Plane-wave PAW DFT, in a supercell of 160 sites with one k-point away from Γ, Gaussian smearing of 0.01 eV and no symmetry, at 0 K and without vibrations, dispersion or spin–orbit coupling. The starts are the lowest form and the highest saddle of the lowest path for long-range travel that a search with elastic bands had found in r²SCAN, without strain and with an older build. r²SCAN relaxed the atoms to 0.005 eV/Å without strain, and to 0.01 at each strain of the series. The saddle, to twice those forces, came from a minimum-mode search that tested its curvature and order once but not its ends, and was mostly followed by relaxations across that mode and our own Newton steps along it. HSE06 and PBEsol each moved the atoms again, without strain. Each method has its own lattice and elastic constants, and its cutoff's middle is 570 eV in r²SCAN, 510 eV in HSE06 and 510 eV in PBEsol. Each relaxed cell was searched for lower electronic states. A strained one starts from the unstrained structure and magnetic order, so another form may come lower under strain. Dipoles come from the stress less the perfect supercell's, averaged over the defect's own symmetry.", "known_error": "This kind missed its check against measurements. The main methods missed five measured migration volumes, all small, by 93% of their mean size on average. Only one was in a host with a gap, germanium, where r²SCAN has the right sign but over twice the size. No saddle's anisotropy was checked. A migration volume can depend on the supercell's size, mostly in oxides and Ge. In r²SCAN a larger supercell changed 13 of 77 migration volumes by over 10% and 0.5 Å³, with a median of 19% among those. Ten of them were among the 32 in oxides, and two among the five in Ge.", "definitions": "Strain and stress are positive in tension. The conventional cell's a lies along x and its b in the plane of x and y, and tensors are listed as xx, yy, zz, yz, xz and xy. The elastic dipole is minus the formation energy's slope in the strain, with the atoms' chemical potentials fixed. The relaxation volume is that energy's slope in the pressure, where 1 Å³ is 6.24 meV/GPa. It's the crystal's change of volume at a fixed number of sites. An atom's listed neighbours are only its nearest, and may leave out bonds that are over about a tenth longer. The barrier is the saddle's energy over the lowest form's, which needn't lie beside it, and leaves out the defect's formation. The migration dipole is the saddle's less the mean over the lowest form's orientations, and a positive migration volume means that pressure raises the barrier. Under biaxial strain the crystal is a film on the named plane with a free face, and under uniaxial stress a bar along the named direction with free sides, both by linear elasticity.", "notes": ["Another form lay within 0.15 eV of the lowest, and could fall below it under strain.", "This charge needn't be the stable one at a given Fermi level.", "Without strain, one such path runs only along one line, or any equivalent one, and the search found none as low that spreads further."], "host_crystal": {"space_group": "Cmc2_1", "a_b_c_Å": {"r²SCAN": [8.885, 5.501, 4.856], "HSE06": [8.887, 5.506, 4.857], "PBEsol": [8.92, 5.517, 4.864]}, "volume_per_atom_Å3": {"r²SCAN": 11.87, "HSE06": 11.88, "PBEsol": 11.97}, "bulk_modulus_GPa": {"r²SCAN": 134, "HSE06": 143, "PBEsol": 123}, "elastic_constants_in_r²SCAN_GPa": {"C11": 322, "C12": 78, "C13": 51, "C22": 245, "C23": 31, "C33": 338, "C44": 144, "C55": 64, "C66": 79}, "band_gap_eV": {"r²SCAN": 5.63, "HSE06": 6.59, "PBEsol": 4.95}, "gap_under_pressure_meV_per_GPa": {"r²SCAN": 66.4, "HSE06": 57.8, "PBEsol": 64.8}}, "lowest_form": {"charge": 0, "net_spin_μB": 0, "structure_in_r²SCAN": {"point_group_within_0.1_Å": "m", "in_words": "One Pt lies between the sites, with 2 O at 2.05 to 2.11 Å and 2 Si at 2.58 Å.", "nearest_atoms_Å": ["Pt 0.00 0.00 0.00", "O 0.00 1.67 -1.20", "O 0.00 -1.58 1.40", "Si -1.62 1.86 -0.76", "Si 1.62 1.86 -0.76"]}, "Bader_charges_and_volumes_in_r²SCAN": "Pt -0.14 e and 23.2 Å³; the perfect host's N -2.41 e and 17.5 Å³; the perfect host's O -1.70 e and 17.9 Å³; the perfect host's Si +3.26 e and 3.0 Å³", "elastic_dipole_eV": {"r²SCAN": [7.2, 4.3, 4.1, 0.9, 0.0, 0.0], "HSE06": [6.3, 3.8, 3.9, 0.7, 0.0, 0.0], "PBEsol": [5.0, 2.4, 3.3, 1.3, 0.0, 0.0]}, "relaxation_volume_Å3": {"r²SCAN": 6.0, "HSE06": 5.0, "PBEsol": 4.3}}, "saddle": {"charge": 0, "net_spin_μB": 0, "structure_in_r²SCAN": {"point_group_within_0.1_Å": "1", "in_words": "One Pt lies between the sites, with 1 O at 2.15 Å, 1 O at 2.38 Å, 1 N at 2.53 Å and 1 Si at 2.61 Å.", "nearest_atoms_Å": ["Pt 0.00 0.00 0.00", "O 0.17 2.03 0.69", "O 0.17 -1.48 -1.86", "N -1.81 -1.77 0.19", "Si -1.43 -1.59 -1.50"]}, "Bader_charges_and_volumes_in_r²SCAN": "Pt -0.13 e and 23.4 Å³", "elastic_dipole_eV": {"r²SCAN": [7.0, 8.1, 4.6, 0.5, 0.7, -0.2], "HSE06": [6.2, 7.5, 4.3, 0.5, 0.5, -0.2], "PBEsol": [4.9, 5.6, 3.6, -0.1, 1.0, 0.0]}, "relaxation_volume_Å3": {"r²SCAN": 8.0, "HSE06": 6.8, "PBEsol": 6.2}}, "hop": {"largest_moves_between_its_ends": "Pt by (-0.5, -0.5, 1.3) Å", "barrier_eV": {"r²SCAN": 0.77, "HSE06": 0.7, "PBEsol": 0.75}, "migration_dipole_eV": {"r²SCAN": [-0.2, 3.9, 0.5, 0.5, 0.7, -0.2], "HSE06": [-0.1, 3.6, 0.4, 0.5, 0.5, -0.2], "PBEsol": [0.0, 3.3, 0.3, -0.1, 1.0, 0.0]}, "migration_volume_Å3": {"r²SCAN": 2.1, "HSE06": 1.8, "PBEsol": 1.9}, "slopes_of_the_barrier": {"meV_per_%_of_biaxial_strain": {"(0 0 1)": {"r²SCAN": -36, "HSE06": -34, "PBEsol": -32}}, "meV_per_%_of_strain_under_uniaxial_stress": {"[1 0 0]": {"r²SCAN": 15, "HSE06": 14, "PBEsol": 11}}}, "classical_rates_with_an_assumed_prefactor_of_1e13_per_s": {"at_400_°C": {"log10_of_hops_per_s": {"r²SCAN": 7.2, "HSE06": 7.8, "PBEsol": 7.4}, "factor_at_1_GPa_of_pressure": {"r²SCAN": 0.8, "HSE06": 0.82, "PBEsol": 0.82}, "range_of_the_methods_in_decades": 0.6}}}, "agreement_of_the_methods": "Each of the defect's volumes and slopes has 3 methods. Of the 5 that aren't close to zero, they agree on every sign, and their range is a median 23% of the largest size.", "series_in_r²SCAN": {"hydrostatic_pressure": {"volume_change_%": [-1.5, 0.0, 1.5], "pressure_GPa": [1.95, 0.0, -2.08], "lowest_form": {"change_in_formation_energy_meV": [81, 0, -69], "mean_distance_from_Pt_to_its_2_nearest_O_Å": [2.075, 2.083, 2.092]}, "saddle": {"change_in_formation_energy_meV": [108, 0, -94], "mean_distance_from_Pt_to_its_2_nearest_O_Å": [2.255, 2.266, 2.281]}, "barrier_eV": [0.801, 0.774, 0.749]}, "biaxial_strain_on_(0 0 1)": {"strain_%": [-2.0, -1.0, 0.0, 1.0, 2.0], "stress_GPa": [-6.44, -3.37, 0.0, 3.68, 7.53], "volume_change_per_unit_strain": 1.76, "lowest_form": {"change_in_formation_energy_meV": [241, 112, 0, -98, -188], "mean_distance_from_Pt_to_its_2_nearest_O_Å": [2.066, 2.073, 2.083, 2.094, 2.105]}, "saddle": {"change_in_formation_energy_meV": [335, 154, 0, -128, -236], "mean_distance_from_Pt_to_its_2_nearest_O_Å": [2.251, 2.254, 2.266, 2.283, 2.301]}, "barrier_eV": [0.868, 0.816, 0.774, 0.745, 0.726]}, "uniaxial_stress_along_[1 0 0]": {"strain_%": [-1.0, 0.0, 1.0], "stress_GPa": [-2.91, 0.0, 2.94], "volume_change_per_unit_strain": 0.57, "lowest_form": {"change_in_formation_energy_meV": [49, 0, -58], "mean_distance_from_Pt_to_its_2_nearest_O_Å": [2.082, 2.083, 2.083]}, "saddle": {"change_in_formation_energy_meV": [35, 0, -44], "mean_distance_from_Pt_to_its_2_nearest_O_Å": [2.267, 2.266, 2.261]}, "barrier_eV": [0.76, 0.774, 0.788]}}, "run_times": ["r²SCAN relaxation and search for lower states of the perfect supercell, in the DFT code (160 atoms): 101 s on 8 vCPUs (AMD EPYC).", "r²SCAN relaxation and search for lower states, in the DFT code (161 atoms): 229 s on 8 vCPUs (AMD EPYC 9755).", "r²SCAN relaxations and searches for lower states under strain of the perfect supercell, in the DFT code, 3 runs (160 atoms): 156 to 574 s each on 8 vCPUs (AMD EPYC).", "r²SCAN relaxations and searches for lower states under strain, in the DFT code (161 atoms): 1,623 s on 8 vCPUs (AMD EPYC 9755).", "r²SCAN saddle search and search for lower states, in the DFT code (161 atoms): 968 s on 8 vCPUs (AMD EPYC 9755).", "r²SCAN saddle searches and searches for lower states under strain, in the DFT code (161 atoms): 3,719 s on 8 vCPUs (AMD EPYC 9755).", "HSE06 relaxation and search for lower states of the perfect supercell, in the DFT code (160 atoms): 24 s on one H200.", "HSE06 relaxation and search for lower states, in the DFT code (161 atoms): 26 s on one H100.", "HSE06 saddle search and search for lower states, in the DFT code (161 atoms): 41 s on one H100.", "PBEsol relaxation and search for lower states of the perfect supercell, in the DFT code (160 atoms): 53 s on 8 vCPUs (AMD EPYC).", "PBEsol relaxation and search for lower states, in the DFT code (161 atoms): 131 s on 8 vCPUs (AMD EPYC 9755).", "PBEsol saddle search and search for lower states, in the DFT code (161 atoms): 217 s on 8 vCPUs (AMD EPYC 9755)."]}